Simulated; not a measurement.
{"formula": "Ba2AuAl4Si3", "space_group": "P-4m2", "property": "relaxed structure and formation energy", "method": {"name": "r²SCAN", "program": "dft", "known_error": "On alloys and other crystals with few anions or none in our tests, it missed measured formation enthalpies by 0.05 eV per atom and volumes by 1.5% on average. Its competing phases and elements may have used any of our builds. Put on one zero, their energies agreed within 0.13 meV per atom in nine of ten, but about one magnetic run in fifty ended in another state."}, "notes": ["A learned potential took the relaxation's first steps, and DFT finished it. No distortion of lower symmetry was looked for, except any that an order of spins or orbitals brings, so the crystal may be unstable against one.", "The values with spin–orbit coupling rest on a further run, with no atom moved. All the others leave it out.", "The hull is built from a list of measured and predicted phases of these elements, in the same method. Most of those were relaxed by a learned potential and then loosely by DFT, which in a few left the potential's cell as it was.", "In our tests the cohesive energies of 22 transition metals missed by 0.4 eV per atom on average, and a compound carries its elements' errors in proportion.", "The states at the Fermi level are averaged over about 0.1 eV.", "A label such as Al1 counts that element's sites, in the structure's order.", "The formation energy is relative to bcc Ba, fcc Au, fcc Al and diamond Si.", "Our list of phases has no other structure of this formula, so none was compared."], "structure": {"cell": {"a": 4.579, "c": 10.486}, "sites": [["Ba", "2g", 0, 0.5, 0.2471], ["Au", "1a", 0, 0, 0], ["Al", "1c", 0.5, 0.5, 0.5], ["Al", "1d", 0, 0, 0.5], ["Al", "2g", 0, 0.5, 0.881], ["Si", "1b", 0.5, 0.5, 0], ["Si", "2g", 0, 0.5, 0.6226]], "relaxed_in": "r²SCAN", "before_relaxation": {"source": "a calculated one from the Alexandria database", "space_group": "P-4m2", "cell": {"a": 4.614, "c": 10.465}, "sites": [["Ba", "2g", 0, 0.5, 0.2477], ["Au", "1a", 0, 0, 0], ["Al", "1c", 0.5, 0.5, 0.5], ["Al", "1d", 0, 0, 0.5], ["Al", "2g", 0, 0.5, 0.8813], ["Si", "1b", 0.5, 0.5, 0], ["Si", "2g", 0, 0.5, 0.6236]]}}, "values": {"formation_energy_eV_per_atom": -0.37, "energy_above_hull_meV_per_atom": 90, "cohesive_energy_eV_per_atom": 3.96, "band_gap_eV": 0.0, "states_at_fermi_level_per_eV_per_atom": 0.27, "unenhanced_sommerfeld_coefficient_mJ_per_K2_per_mol_of_atoms": 0.65, "density_g_per_cm3": 5.01, "volume_Å3_per_atom": 21.99, "magnetic_order": "none", "formation_energy_with_spin_orbit_eV_per_atom": -0.377, "band_gap_with_spin_orbit_eV": 0.0, "states_at_fermi_level_with_spin_orbit_per_eV_per_atom": 0.25, "dimensions_of_bonding": 3, "is_polar": false, "nearest_neighbours_Å": {"Al–Si": 2.61, "Au–Al": 2.61, "Ba–Au": 3.46}, "neighbours": {"Ba": "2 Au at 3.46 Å, 6 Si (2 at 3.46 and 4 at 3.51 Å) and 8 Al (4 at 3.50 and 4 at 3.51 Å) [1 more Si at 3.94 Å]", "Au": "4 Al at 2.61 Å, 4 Si at 3.24 Å and 4 Ba at 3.46 Å", "Al1 and Al2": "4 Si at 2.63 Å, 4 Al at 3.24 Å and 4 Ba at 3.50 Å", "Al3": "2 Au at 2.61 Å, 3 Si (2 at 2.61 and 1 at 2.71 Å) and 4 Ba at 3.51 Å", "Si1": "4 Al at 2.61 Å, 4 Au at 3.24 Å and 4 Ba at 3.46 Å", "Si2": "5 Al (4 at 2.63 and 1 at 2.71 Å) and 4 Ba at 3.51 Å [1 more Ba at 3.94 Å]"}, "lowest_mixture_of_other_formulas": [{"formula": "BaAl2Si2", "space_group": "Pnma", "share_of_atoms": 0.421, "formation_energy_eV_per_atom": -0.369, "structure_is_from": "the Materials Project"}, {"formula": "BaAu4Al8Si", "space_group": "I4/mmm", "share_of_atoms": 0.295, "formation_energy_eV_per_atom": -0.52, "structure_is_by_analogy": true}, {"formula": "BaAlSi", "space_group": "P-6m2", "share_of_atoms": 0.19, "formation_energy_eV_per_atom": -0.469, "structure_is_from": "the Materials Project"}, {"formula": "Ba2AuSi3", "space_group": "Fddd", "share_of_atoms": 0.095, "formation_energy_eV_per_atom": -0.658, "structure_is_by_analogy": true}], "energy_above_that_mixture_meV_per_atom": 90}, "notes_on_the_results": {"notes": ["No moments survive from a start with parallel spins."]}, "run_times": {"relaxation_and_ground_state": ["The learned potential PET-MAD, first guess at the structure, which DFT may not use (10 atoms): 13 s on 4 vCPUs (Intel Xeon).", "r²SCAN single point, 4 runs (10 atoms): from 7 s (144 k-points, light settings) to 21 s (384 k-points) on 4 vCPUs (AMD EPYC), summing to 52 s.", "r²SCAN relaxation (10 atoms, 192 k-points, 5 steps): 10 s on 16 vCPUs (AMD EPYC).", "r²SCAN single point with band energies (10 atoms, 196 k-points, bands at 121 k-points): 10 s on 16 vCPUs (AMD EPYC).", "r²SCAN single point with density of states (10 atoms, 147 k-points, 1,176-point k-mesh for the density of states): 10 s on 16 vCPUs (AMD EPYC).", "r²SCAN+SOC single point with density of states (10 atoms, 147 k-points, 1,176-point k-mesh for the density of states): 18 s on 16 vCPUs (AMD EPYC).", "Together these used 17 vCPU-minutes."]}}